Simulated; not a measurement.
{"formula": "Tl2Se3", "space_group": "C2/c", "property": "refractive index and optical absorption", "method": {"name": "r²SCAN+rVV10 by independent particles, moved to HSE06's gap, without excitons, local fields, phonons or spin–orbit coupling", "program": "dft", "known_error": "In our tests on 54 crystals with direct gaps over 1.2 eV, it missed the refractive index measured below the gap by 3% on average, while Abbe numbers were about a quarter too high, and absorption near the edge was often only half the measured."}, "notes": ["If p, d or f levels of Tl form a band edge, spin–orbit coupling mixes them, which can brighten a weak or forbidden transition, though not one that parity forbids, and can shrink the spread between polarisations.", "The onsets share the error of HSE06's gap. In our tests on 150 semiconductors to which it gave 1 to 4 eV, HSE06 missed the measured gap by 0.3 eV on average, and was up to about 1 eV too narrow in ionic ones.", "Coordinates of k are in the reciprocal axes of the conventional cell.", "The remaining notes are on the crystal's structure and ground state.", "Without spin–orbit coupling, a narrow gap in r²SCAN+rVV10 of a compound of Sb, Te, Hg or Tl can be too wide as well as too narrow."], "caution": "Some of these results are doubtful; see the notes after them.", "values": {"refractive_index_at_long_wavelengths": 3.66, "electronic_permittivity": 13.4, "refractive_index_at_589_nm": 5.15, "refractive_index_at_589_nm_by_polarisation": {"along b": 3.92, "at 30° from c": 4.39, "at 50° from a": 6.71}, "birefringence_at_long_wavelengths": 0.84, "birefringence_at_589_nm": 2.797, "abbe_number": null, "onset_of_direct_absorption_at_1_per_μm_eV": 1.4, "onset_above_band_gap_eV": 0.33, "onset_of_direct_absorption_at_10_per_μm_eV": 1.88, "direct_absorption_at_589_nm_per_μm": 22, "efficiency_of_an_ideal_solar_cell_0.5_μm_thick_by_direct_absorption_percent": 23.6}, "structure": {"cell": {"a": 12.503, "b": 6.338, "c": 7.442, "beta": 110.74}, "sites": [["Tl", "8f", 0.1104, 0.1724, 0.4719], ["Se", "4e", 0, 0.644, 0.25], ["Se", "8f", 0.1869, 0.3373, 0.0648]], "relaxed_in": "r²SCAN+rVV10", "starting_structure": "a calculated one from the Materials Project"}, "ground_state": {"method": "r²SCAN+rVV10", "program": "dft", "energy_above_hull_meV_per_atom": 36, "magnetic_order": "none"}, "notes_on_the_results": {"notes": ["Every transition is moved up by 0.32 eV, which makes the least direct gap 1.29 eV, as in HSE06. The band gap in HSE06 is 1.07 eV, and without phonons nothing is absorbed between the two.", "The transition across r²SCAN+rVV10's least direct gap, at a point near k = (0.28, 0, 0.18), is weak: its Kane energy 2|p|²/m is 0.65 eV, as a mean over polarisations. The first transition at that point whose mean Kane energy is 1 eV or more lies 0.11 eV higher.", "Some polarisation reaches 1 per μm at 1.32 eV, and at 1.58 eV all of them do, a spread of 0.27 eV. The first polarisation lies along b and the last nearly perpendicular to the bc plane, 90° apart.", "Up to 8 eV, the mean ε₂, smoothed, has a peak of 20 at 2.5 eV.", "Light of 589 nm lies above the direct gap, so the index there is the real part of a complex one, which we haven't tested and which can change fast with the wavelength. The mean index doesn't rise from 656 nm to 486, where it is 4.70 and 4.23, so it has no Abbe number.", "Sunlight (AM1.5G) offers 44.9 mA/cm² above the band gap of 1.07 eV, of which a film 500 nm thick on a mirror, with no reflection at its front, absorbs 33.4 by direct transitions. With only the radiative loss of a perfect absorber with that gap, a film's efficiency would be 23.6%.", "Spin–orbit coupling, which is left out, narrows the least direct gap by 0.13 eV, and may move the onsets by as much.", "The remaining notes are on the crystal's structure and ground state.", "Learned potentials relaxed some other structures of this formula and put them higher, and DFT didn't calculate them, so one may still be lower."]}, "run_times": {"this_property": ["HSE06 single point with band energies (10 atoms, 60 k-points, bands at 11 k-points): 54 s on 16 vCPUs (AMD EPYC).", "r²SCAN+rVV10 single point with independent-particle optics, 2 runs (10 atoms, 120 k-points): 36 s (1 k-point for the optics, 16 empty bands) and 13 min (50 empty bands) on 4 vCPUs (AMD EPYC).", "Together these used 70 vCPU-minutes."]}}